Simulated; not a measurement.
{"molecule": "NbO(OH)3", "what": "How trihydroxooxoniobium ionises, takes up an electron and breaks into ions, in the gas", "formula": "H3NbO4", "ligands": {"OH": "hydroxo"}, "about": "Each species is calculated as one molecule in vacuum, in its lowest form found. Molecules are chosen to fill series, and some have never been made.", "series": ["The ions of MO(OH)3, in the gas", "The ions of Nb(O)X3, in the gas", "The ions of NbO(OH)ₙ, in the gas", "Ions by the loss of O from MO(OH)3, in the gas", "Ions by the loss of O from Nb(O)X3, in the gas", "Ions by the loss of O from NbO(OH)ₙ, in the gas", "Ions by the loss of OH from MO(OH)3, in the gas", "Ions by the loss of X from Nb(O)X3, in the gas", "Ions by the loss of OH from NbO(OH)ₙ, in the gas"], "method": {"program": "PySCF 2.15.1, with density fitting. Our own code converges most of its orbitals, by direct minimisation, moves the atoms, and does some of its sums in a faster order.", "structures": "Relaxed in ωB97X-D3(BJ) and def2-TZVP (def2-SVP on C and H past 12 atoms), with core potentials beyond Kr, and with diffuse s and p functions for an anion. Differences of its forces gave the harmonic vibrations. Hirshfeld's charges and spins rest on spherical, spin-restricted Hartree–Fock atoms in their ground configurations, with fractional fillings.", "search": "A neutral's shapes, conformers and spins were searched with the learned potential OrbMol-v2, and then with DFT. Each ion was relaxed in its likely spins, first in def2-SVP, from the neutral's structure, from forms that the potential proposed and, with up to 8 atoms, from stretched and bent ones. It's the lowest form that any start reached, even if its bonds changed. Other isomers weren't searched for, and may lie lower.", "energies": "Differences of single points on those structures, with all electrons and scalar relativity (X2C), in x2c-TZVPPall with diffuse s, p and d functions (on H, x2c-TZVPall with a diffuse s). Each electronic state is the lowest found in ωB97X-D3(BJ), and the other methods start from it. Open shells are unrestricted, and so is a singlet where that was found to lower it. The main method is ωB97M-V, whose VV10 term is added after convergence, and B2GP-PLYP is a double hybrid. Each species has the spin that is lowest in ωB97M-V, unless all three other functionals put another lower. PBE0, and r²SCAN more so, tend to spread a hole or an extra electron too widely, which makes such ions too stable. An anion counts only if it holds its electron, in ωB97M-V and at its own structure, since the energy of one that doesn't depends on the basis.", "CCSD(T)": "On BHandHLYP's determinant of the same state, in x2c-QZVPPall with diffuse s to f functions (on H, x2c-TZVPPall with diffuse s and p). The empty orbitals are cut to the natural ones with fillings over about 10⁻⁴, and MP2 adds the rest. The valence is correlated, with the outer core of groups 1 to 12 and the filled d shell of groups 13 and 14. It isn't extrapolated to a complete basis.", "shared_terms": "Every method's value includes the same spin–orbit shift, from two-component X2C with Boettger's screening, in a split-valence basis, with 30% exact and 70% non-collinear Slater exchange, whose spin part is scaled where a transition metal's spin would otherwise change. In tests that scaling itself lowered a state by up to 0.14 eV (2% of an ionisation energy), and which states had it isn't recorded. The shift can also miss much of a degenerate level's lowering, which matters most in small radicals of heavy metals. Adiabatic values and thresholds are for 0 K, with the same unscaled zero-point energies. Vertical ones have none. An affinity is positive where the anion lies below the neutral.", "neutrals_whose_search_was_refined_in_PBE0-D3(BJ)_in_dft": ["NbO(OH)3", "NbO(OH)2", "OH"]}, "checks_against_measurements": ["On 24 measured vertical ionisation energies of transition metals' compounds (d⁰ and d¹⁰ halides and oxides, metallocenes and two carbonyls), ωB97M-V is off by a mean of 0.22 eV (2.3%), which passes the limit of 5% that was set beforehand, as do its trends. It had no case like this one, so this counts as unchecked.", "On 23 measured adiabatic ionisation energies of transition metals' compounds (small oxides, carbonyls, Cp compounds and three monofluorides), ωB97M-V is off by a mean of 0.22 eV (2.9%), which passes the limit of 5% that was set beforehand, as do its trends. It had no case like this one, so this counts as unchecked.", "On 36 measured adiabatic electron affinities of transition metals' compounds (mostly oxides and carbonyls, with only two halides), ωB97M-V is off by a mean of 0.20 eV (9.8%), which passes the limit of 12% that was set beforehand, as do its trends. It had no case like this one, so this counts as unchecked.", "On 14 measured vertical detachment energies (two thirds of them of metal halides' closed-shell anions), ωB97M-V is off by a mean of 0.13 eV (2.7%), but that is too few to judge. It gave no value for 1 more. Its mean signed error is -2.0%, and its largest is 0.22 eV. Its differences between related molecules are 17% off, and 5 of the 5 that are clearly not zero have the right sign. The other methods' mean errors are PBE0-D3(BJ) 11.1% on 14, r²SCAN-D4 15.0% on 14, B2GP-PLYP-D3(BJ) 5.4% on 14, CCSD(T) 1.2% on 14.", "On 16 measured thresholds of dissociative ionisation (of halomethanes, three hydrides and three carbonyls), ωB97M-V is off by a mean of 0.25 eV (2.1%), which passes the limit of 3% that was set beforehand, as do its trends. It had no case like this one, so this counts as unchecked.", "Vertical affinities and the other thresholds have no check of their own."], "check_of_the_search": "120 of these molecules, of up to 25 atoms, were drawn at random and calculated again from other starts, with twice the search. Of 63 main-group ones, 59 kept their ionisation energies and adiabatic affinity within 0.05 eV (about 0.5% of an ionisation energy), and in 1 a value changed by over 0.2 eV or only one search found the ion. Of 57 with a transition metal, 54 kept their ionisation energies and adiabatic affinity within 0.05 eV (about 0.5% of an ionisation energy), and in none a value changed by over 0.2 eV or only one search found the ion.", "check_in_a_second_code": "Psi4 1.11 repeated ωB97M-V's single points for 56 small molecules drawn at random, from its own first guess and with no search for the electronic state. Of 99 adiabatic ionisation energies and affinities, 88 agree within 0.02 eV (about 0.2% of an ionisation energy, or 1% of an affinity), and 9 differ by over 0.1 eV. In 8 of those Psi4's total energies are the higher, as they would be if it stopped in a higher state. The median difference is 0.3 meV. ", "doubts": ["Some of these results are doubtful; see the notes after them."], "ionisation": {"vertical_ionisation_energy": {"eV": {"ωB97M-V": 11.8, "PBE0-D3(BJ)": 11.35, "r²SCAN-D4": 11.0, "B2GP-PLYP-D3(BJ)": 11.64, "CCSD(T)": 11.78}, "agreement": "They agree on its sign, and span 0.80 eV (7% of ωB97M-V's).", "of_which_eV": {"spin–orbit": 0.0}}, "adiabatic_ionisation_energy": {"eV": {"ωB97M-V": 10.3, "PBE0-D3(BJ)": 10.19, "r²SCAN-D4": 10.16, "B2GP-PLYP-D3(BJ)": 10.54, "CCSD(T)": 10.58}, "agreement": "They agree on its sign, and span 0.42 eV (4% of ωB97M-V's).", "of_which_eV": {"zero-point": -0.06, "spin–orbit": 0.0}}, "the_ion's_relaxation_from_the_neutral's_structure_in_ωB97M-V_eV": -1.45, "the_orbital_that_is_emptied_in_ωB97M-V": {"percent_on": {"O 2p": 99}, "rms_radius_Å": 2.0, "without_that_electron_it_is_a": "doublet"}}, "attachment": {"adiabatic_electron_affinity": {"eV": {"ωB97M-V": 0.23, "PBE0-D3(BJ)": 0.15, "r²SCAN-D4": 0.12, "B2GP-PLYP-D3(BJ)": 0.07, "CCSD(T)": 0.18}, "agreement": "They agree on its sign, and span 0.16 eV (70% of ωB97M-V's).", "of_which_eV": {"zero-point": 0.02, "spin–orbit": 0.0}}, "anion's_vertical_detachment_energy": {"eV": {"ωB97M-V": 1.4, "PBE0-D3(BJ)": 1.33, "r²SCAN-D4": 1.17, "B2GP-PLYP-D3(BJ)": 1.15, "CCSD(T)": 1.28}, "agreement": "They agree on its sign, and span 0.25 eV (18% of ωB97M-V's).", "of_which_eV": {"spin–orbit": 0.0}}, "the_extra_electron's_orbital_in_the_relaxed_anion_in_ωB97M-V": {"percent_on": {"Nb 4d": 68, "O 2p": 11, "Nb 5s": 11, "beyond the free atoms' filled and partly filled shells": 6}, "rms_radius_Å": 1.6, "without_that_electron_it_is_a": "singlet"}, "notes": ["At the neutral's structure, NbO(OH)3⁻ isn't bound in these calculations, so no vertical affinity is given."]}, "breaking": {"a_threshold_is": "The least energy that an electron has to bring, for two parts at rest in their lowest forms. An ion can appear later than that, since no barrier or rate of breaking is calculated, and attachment happens only at the molecule's resonances, which aren't calculated either. A negative threshold means that the step gives out energy. To break a bond into neutrals or an ion pair, an electron usually has to excite the molecule first, which can take several eV more than the energy given. Only the breaks that are listed were calculated, and another, such as one within a ligand or the loss of H2 or HX, may need less.", "breaks": [{"parts": [{"species": "Nb(OH)3", "name": "trihydroxoniobium", "spins": {"Nb(OH)3": "singlet", "Nb(OH)3⁺": "doublet", "Nb(OH)3⁻": "doublet"}, "in_ωB97M-V_eV": {"adiabatic ionisation energy": 6.37, "adiabatic electron affinity": 0.28}}, {"species": "O", "name": "oxygen atom", "spins": {"O": "triplet", "O⁺": "quartet", "O⁻": "doublet"}, "in_ωB97M-V_eV": {"adiabatic ionisation energy": 13.79, "adiabatic electron affinity": 1.47}}], "thresholds": [{"bond dissociation energy at 0 K": "NbO(OH)3 → Nb(OH)3 + O", "eV": {"ωB97M-V": 7.65, "PBE0-D3(BJ)": 7.86, "r²SCAN-D4": 8.26, "B2GP-PLYP-D3(BJ)": 8.01, "CCSD(T)": 7.91}, "agreement": "They agree on its sign, and span 0.61 eV (8% of ωB97M-V's).", "of_which_eV": {"zero-point": -0.15, "spin–orbit": -0.01}}, {"dissociative ionisation": "e⁻ + NbO(OH)3 → Nb(OH)3⁺ + O + 2 e⁻", "eV": {"ωB97M-V": 14.02, "PBE0-D3(BJ)": 13.98, "r²SCAN-D4": 14.26, "B2GP-PLYP-D3(BJ)": 14.25, "CCSD(T)": 14.27}, "agreement": "They agree on its sign, and span 0.29 eV (2% of ωB97M-V's).", "of_which_eV": {"zero-point": -0.11, "spin–orbit": 0.0}, "dissociation_energy_of_NbO(OH)3⁺_into_these_in_ωB97M-V_eV": 3.72}, {"dissociative ionisation": "e⁻ + NbO(OH)3 → Nb(OH)3 + O⁺ + 2 e⁻", "eV": {"ωB97M-V": 21.44, "PBE0-D3(BJ)": 21.69, "r²SCAN-D4": 21.95, "B2GP-PLYP-D3(BJ)": 21.66, "CCSD(T)": 21.41}, "agreement": "They agree on its sign, and span 0.54 eV (3% of ωB97M-V's).", "of_which_eV": {"zero-point": -0.15, "spin–orbit": 0.0}, "dissociation_energy_of_NbO(OH)3⁺_into_these_in_ωB97M-V_eV": 11.14}, {"dissociative attachment": "e⁻ + NbO(OH)3 → Nb(OH)3⁻ + O", "eV": {"ωB97M-V": 7.37, "PBE0-D3(BJ)": 7.37, "r²SCAN-D4": 7.69, "B2GP-PLYP-D3(BJ)": 7.76, "CCSD(T)": 7.49}, "agreement": "They agree on its sign, and span 0.39 eV (5% of ωB97M-V's).", "of_which_eV": {"zero-point": -0.16, "spin–orbit": 0.0}, "dissociation_energy_of_NbO(OH)3⁻_into_these_in_ωB97M-V_eV": 7.6}, {"dissociative attachment": "e⁻ + NbO(OH)3 → Nb(OH)3 + O⁻", "eV": {"ωB97M-V": 6.18, "PBE0-D3(BJ)": 6.49, "r²SCAN-D4": 6.77, "B2GP-PLYP-D3(BJ)": 6.64, "CCSD(T)": 6.52}, "agreement": "They agree on its sign, and span 0.59 eV (10% of ωB97M-V's).", "of_which_eV": {"zero-point": -0.15, "spin–orbit": -0.01}, "dissociation_energy_of_NbO(OH)3⁻_into_these_in_ωB97M-V_eV": 6.41}, {"ion pair": "e⁻ + NbO(OH)3 → Nb(OH)3⁺ + O⁻ + e⁻", "eV": {"ωB97M-V": 12.55, "PBE0-D3(BJ)": 12.62, "r²SCAN-D4": 12.77, "B2GP-PLYP-D3(BJ)": 12.88, "CCSD(T)": 12.87}, "agreement": "They agree on its sign, and span 0.33 eV (3% of ωB97M-V's).", "of_which_eV": {"zero-point": -0.11, "spin–orbit": 0.0}}]}, {"parts": [{"species": "NbO(OH)2", "name": "dihydroxooxoniobium", "spins": {"NbO(OH)2": "doublet", "NbO(OH)2⁺": "singlet", "NbO(OH)2⁻": "singlet"}, "in_ωB97M-V_eV": {"adiabatic ionisation energy": 7.66, "adiabatic electron affinity": 0.96}}, {"species": "OH", "name": "hydroxyl radical", "spins": {"OH": "doublet", "OH⁺": "triplet", "OH⁻": "singlet"}, "in_ωB97M-V_eV": {"adiabatic ionisation energy": 12.98, "adiabatic electron affinity": 1.7}}], "thresholds": [{"bond dissociation energy at 0 K": "NbO(OH)3 → NbO(OH)2 + OH", "eV": {"ωB97M-V": 5.07, "PBE0-D3(BJ)": 5.0, "r²SCAN-D4": 5.08, "B2GP-PLYP-D3(BJ)": 5.13, "CCSD(T)": 5.12}, "agreement": "They agree on its sign, and span 0.13 eV (3% of ωB97M-V's).", "of_which_eV": {"zero-point": -0.15, "spin–orbit": 0.0}}, {"dissociative ionisation": "e⁻ + NbO(OH)3 → NbO(OH)2⁺ + OH + 2 e⁻", "eV": {"ωB97M-V": 12.73, "PBE0-D3(BJ)": 12.62, "r²SCAN-D4": 12.64, "B2GP-PLYP-D3(BJ)": 12.68, "CCSD(T)": 12.78}, "agreement": "They agree on its sign, and span 0.16 eV (1% of ωB97M-V's).", "of_which_eV": {"zero-point": -0.11, "spin–orbit": 0.0}, "dissociation_energy_of_NbO(OH)3⁺_into_these_in_ωB97M-V_eV": 2.43}, {"dissociative ionisation": "e⁻ + NbO(OH)3 → NbO(OH)2 + OH⁺ + 2 e⁻", "eV": {"ωB97M-V": 18.04, "PBE0-D3(BJ)": 17.96, "r²SCAN-D4": 18.08, "B2GP-PLYP-D3(BJ)": 18.06, "CCSD(T)": 18.05}, "agreement": "They agree on its sign, and span 0.12 eV (1% of ωB97M-V's).", "of_which_eV": {"zero-point": -0.19, "spin–orbit": 0.0}, "dissociation_energy_of_NbO(OH)3⁺_into_these_in_ωB97M-V_eV": 7.74}, {"dissociative attachment": "e⁻ + NbO(OH)3 → NbO(OH)2⁻ + OH", "eV": {"ωB97M-V": 4.1, "PBE0-D3(BJ)": 4.18, "r²SCAN-D4": 4.3, "B2GP-PLYP-D3(BJ)": 4.19, "CCSD(T)": 4.07}, "agreement": "They agree on its sign, and span 0.23 eV (6% of ωB97M-V's).", "of_which_eV": {"zero-point": -0.18, "spin–orbit": 0.0}, "dissociation_energy_of_NbO(OH)3⁻_into_these_in_ωB97M-V_eV": 4.33}, {"dissociative attachment": "e⁻ + NbO(OH)3 → NbO(OH)2 + OH⁻", "eV": {"ωB97M-V": 3.36, "PBE0-D3(BJ)": 3.43, "r²SCAN-D4": 3.47, "B2GP-PLYP-D3(BJ)": 3.4, "CCSD(T)": 3.34}, "agreement": "They agree on its sign, and span 0.13 eV (4% of ωB97M-V's).", "of_which_eV": {"zero-point": -0.15, "spin–orbit": 0.0}, "dissociation_energy_of_NbO(OH)3⁻_into_these_in_ωB97M-V_eV": 3.59}, {"ion pair": "e⁻ + NbO(OH)3 → NbO(OH)2⁺ + OH⁻ + e⁻", "eV": {"ωB97M-V": 11.02, "PBE0-D3(BJ)": 11.04, "r²SCAN-D4": 11.02, "B2GP-PLYP-D3(BJ)": 10.94, "CCSD(T)": 11.0}, "agreement": "They agree on its sign, and span 0.10 eV (1% of ωB97M-V's).", "of_which_eV": {"zero-point": -0.11, "spin–orbit": 0.0}}]}], "notes": ["In ωB97M-V the lowest dissociative ionisation here is e⁻ + NbO(OH)3 → NbO(OH)2⁺ + OH + 2 e⁻, at 12.73 eV. It's the lowest in the other methods too.", "In ωB97M-V the lowest dissociative attachment here is e⁻ + NbO(OH)3 → NbO(OH)2 + OH⁻, at 3.36 eV. It's the lowest in the other methods too."]}, "structures": [{"species": "NbO(OH)3", "spin": "singlet", "in_ωB97X-D3(BJ)": {"parts": [{"part": "Nb", "count": 1, "Hirshfeld_charge_e": 1.01}, {"part": "O", "count": 1, "distances_Å": {"Nb–O": 1.694}, "Hirshfeld_charge_e": -0.43}, {"part": "OH", "count": 3, "distances_Å": {"Nb–O": 1.904}, "Hirshfeld_charge_e": -0.19}], "angles_degrees": {"O–Nb–O": [109, 110]}, "zero_point_energy_eV": 1.164, "harmonic_wavenumbers_cm⁻¹": "203 204 209 221 224 340 363 366 520 524 540 716 736 736 1056 3937 3939 3944", "atoms_Å": "Nb 0.000 0.000 0.000; O -1.048 -0.890 -0.989; O -0.957 0.633 1.519; H -1.876 0.513 1.764; O 0.690 1.475 -0.987; H 0.530 1.741 -1.893; O 1.430 -1.125 0.561; H 1.598 -2.047 0.361"}}, {"species": "NbO(OH)3⁺", "spin": "doublet", "⟨S²⟩_in_ωB97M-V": 0.76, "starts_relaxed": {"by the learned potential": 32, "by DFT": 8}, "in_ωB97X-D3(BJ)": {"parts": [{"part": "Nb", "count": 1, "Hirshfeld_charge_e": 1.23, "Hirshfeld_spin": 0.01}, {"part": "O", "count": 1, "distances_Å": {"Nb–O": 1.891}, "Hirshfeld_charge_e": -0.13, "Hirshfeld_spin": 0.92}, {"part": "OH", "count": 1, "distances_Å": {"Nb–O": 1.811}, "Hirshfeld_charge_e": -0.05, "Hirshfeld_spin": -0.01}, {"part": "OH", "count": 2, "distances_Å": {"Nb–O": 1.811}, "Hirshfeld_charge_e": -0.03, "Hirshfeld_spin": 0.04}], "angles_degrees": {"O–Nb–O": [105, 110, 111, 115]}, "zero_point_energy_eV": 1.107, "harmonic_wavenumbers_cm⁻¹": "147 182 196 206 209 210 266 316 339 391 452 736 859 863 867 3856 3867 3889", "atoms_Å": "Nb 0.000 0.000 0.000; O -1.278 -0.959 -1.011; O -0.740 0.578 1.548; H -1.212 0.839 2.345; O 0.479 1.406 -1.037; H 0.843 2.228 -1.385; O 1.332 -1.181 0.334; H 2.130 -1.625 0.642"}}, {"species": "NbO(OH)3⁻", "spin": "doublet", "⟨S²⟩_in_ωB97M-V": 0.75, "starts_relaxed": {"by the learned potential": 32, "by DFT": 9}, "in_ωB97X-D3(BJ)": {"parts": [{"part": "Nb", "count": 1, "Hirshfeld_charge_e": 0.64, "Hirshfeld_spin": 0.85}, {"part": "O", "count": 1, "distances_Å": {"Nb–O": 1.739}, "Hirshfeld_charge_e": -0.56, "Hirshfeld_spin": 0.0}, {"part": "OH", "count": 1, "distances_Å": {"Nb–O": 2.008}, "Hirshfeld_charge_e": -0.37, "Hirshfeld_spin": 0.06}, {"part": "OH", "count": 1, "distances_Å": {"Nb–O": 2.043}, "Hirshfeld_charge_e": -0.37, "Hirshfeld_spin": 0.06}, {"part": "OH", "count": 1, "distances_Å": {"Nb–O": 1.994}, "Hirshfeld_charge_e": -0.33, "Hirshfeld_spin": 0.02}], "angles_degrees": {"O–Nb–O": [81, 113, 114, 117]}, "zero_point_energy_eV": 1.143, "harmonic_wavenumbers_cm⁻¹": "112 163 173 227 244 330 340 505 528 540 572 608 698 802 946 3800 3916 3925", "atoms_Å": "Nb 0.000 0.000 0.000; O -0.926 -0.920 -1.148; O -1.085 0.766 1.506; H -1.136 1.724 1.404; O 0.132 1.977 -0.501; H 0.537 2.154 -1.351; O 1.681 -0.891 0.598; H 1.903 -1.753 0.241"}}], "notes_on_the_results": {"doubts": ["The methods disagree on the spin of Nb(OH)3: the triplet is lower in PBE0-D3(BJ) and r²SCAN-D4, by up to 0.15 eV. The relaxed Nb(OH)3 is taken as the singlet in every method.", "In the reference determinant of CCSD(T), Nb(OH)3⁻ is a mixture of spins (⟨S²⟩ is 0.91, against 0.75 for a pure doublet), which makes CCSD(T) and B2GP-PLYP-D3(BJ) less sure."]}, "run_times": ["ωB97X-D3(BJ) relaxations of a neutral species, with its vibrations, and its single points in four functionals and with spin–orbit coupling, and its ions at that structure, its Hartree–Fock orbitals and its dipole in small fields, in PySCF, 5 runs (1 to 8 atoms): 21 to 688 s each on 4 vCPUs (AMD EPYC).", "CCSD(T) in a quadruple-zeta basis, in PySCF, 16 runs (6 to 8 atoms): 52 to 1,460 s each on 16 vCPUs (AMD EPYC, Intel Xeon).", "search over the ions' shapes, conformers and spins, with the learned potential OrbMol-v2, 3 runs (6 to 8 atoms): 45 to 53 s each on 4 vCPUs (AMD EPYC).", "ωB97X-D3(BJ) relaxations of a cation, with its vibrations, and its single points in four functionals and with spin–orbit coupling, in PySCF, 5 runs (1 to 8 atoms): 7 to 1,273 s each on 4 vCPUs (AMD EPYC, Intel Xeon).", "ωB97X-D3(BJ) relaxations of an anion, with its vibrations, and its single points in four functionals and with spin–orbit coupling, in PySCF, 5 runs (1 to 8 atoms): 10 to 1,402 s each on 4 vCPUs (AMD EPYC).", "search over shapes, conformers and spins, with the learned potential OrbMol-v2 (7 atoms): 49 s on 4 vCPUs (AMD EPYC).", "CCSD(T) in a quadruple-zeta basis, in PySCF, 6 runs (1 to 2 atoms): 5 to 10 s each on 4 vCPUs (AMD EPYC)."]}